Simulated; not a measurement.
{"formula": "CeO2", "space_group": "Fm-3m", "property": "point defect", "of": {"defect": "Ce vacancy"}, "method": {"name": "HSE06 supercell at one k-point, with the atoms relaxed from where r²SCAN left them after a search in PBEsol, and corrected for its size, with r²SCAN's changes of energy in a larger supercell of 117 atoms", "program": "VASP 6.6.1, with our DFT code for the band gap and the permittivities, and pydefect 0.10.1 for the correction", "known_error": "This sort of defect wasn't checked systematically, but donors' levels deeper than 0.1 eV were 0.3 eV from measured ones on average, and anion vacancies' 0.5 eV; those tests had no larger supercell and no relaxation in the hybrid."}, "notes": ["At a charge of −2 or above, the vacancy's holes can bond the anions around it in many ways. So further starting structures brought those anions together, or moved one towards the empty site. The most promising new structures, if any, were also relaxed in r²SCAN, and count where it finds them clearly lower. A still lower one isn't ruled out. Much of the conduction-band bottom lies on Ce, whose 4f levels r²SCAN misplaces, so the defect's levels are less sure than usual.", "Each charge's spin was chosen at a k-point that splits degenerate levels, and in PBEsol unless another came close there, so a higher one may be the true one. Only the nearest neighbours are listed, so longer bonds may be left out.", "The remaining notes are on the crystal's structure and ground state.", "The gap in r²SCAN is typically 20 to 30% too narrow, by our tests."], "caution": "Some of these results are doubtful; see the notes after them.", "structure": {"cell": {"a": 5.438}, "sites": [["Ce", "4a", 0, 0, 0], ["O", "8c", 0.25, 0.25, 0.25]], "relaxed_in": "r²SCAN", "starting_structure": "a measured one from the Crystallography Open Database"}, "values": {"host_band_gap_eV": 3.51, "stable_charges": null, "transition_levels": [{"charges": "+4/+3", "above_valence_band_eV": 0.84, "below_conduction_band_eV": 2.67}, {"charges": "+3/+1", "above_valence_band_eV": 1.43, "below_conduction_band_eV": 2.08}, {"charges": "+1/-1", "above_valence_band_eV": 1.57, "below_conduction_band_eV": 1.94}, {"charges": "-1/-4", "above_valence_band_eV": null, "below_conduction_band_eV": null}]}, "ground_state": {"method": "r²SCAN", "program": "our DFT code", "energy_above_hull_meV_per_atom": 0, "magnetic_order": "none"}, "notes_on_the_results": {"notes": ["Charges from +4 to −4 were calculated, in a supercell of 60 atoms whose images lie 10.2 Å apart. There, at one mean-value k-point, away from Γ, VASP relaxed 62 defect structures with PBEsol, and then, with r²SCAN, the best at each charge that the defect held. A relaxation stops, often at its first step in the second functional, once it is predicted to gain under 4 meV more in the first or 8 meV in the second, and that gain is counted. One that runs out of steps may have up to 50 meV left. The size correction (after Kumagai and Oba) uses a static permittivity of 29.", "VASP then relaxed the perfect cell and ten of the defect's structures in HSE06, on the same lattice. The perfect cell's atoms hardly moved. The valence-band top is the perfect cell's highest level, moved by r²SCAN's step from its k-point to the true top, and the gap of 3.5 eV is HSE06's by our DFT code.", "The study in r²SCAN has these doubts. The closed shell at a charge of −2 came out unstable beside a stable open one, from whose structure it wasn't started. So a lower form or spin of it may have been missed, and its energy and levels aren't settled. That charge may be the lowest in mid-gap, so the energy there isn't settled. The hybrid started only from its structures, so a level beside a charge of −2 isn't settled here either.", "With r²SCAN, VASP also relaxed the states that are stable or nearly so in a larger supercell, of 117 atoms whose images lie 12.8 Å apart, and corrected them likewise. That changed their energies by +0.43 eV at +4, +0.27 eV at +3, +0.19 eV at +2, +0.04 eV at +1, +0.04 eV at 0, +0.04 eV at −1, +0.05 eV at −2, +0.16 eV at −3 and +0.33 eV at −4. HSE06 wasn't run in that cell, and its energies at those charges are given the same changes. A still larger cell might move a level by up to as much again, either way.", "As the Fermi level rises through the gap, the defect's charge seems to go from +4 to +3, then +1, then −1, then −4. (+4/+3) lies 0.84 eV above the valence-band top and 2.67 eV below the conduction-band bottom. (+3/+1) lies 1.43 eV above the valence-band top and 2.08 eV below the conduction-band bottom. It takes more than one electron at once (negative U), and there the charge +2 lies 0.20 eV higher. (+1/−1) lies 1.57 eV above the valence-band top and 1.94 eV below the conduction-band bottom. It takes more than one electron at once, but there the charge 0 lies 0.02 eV higher, so near that a negative U isn't shown. (−1/−4) isn't settled, and came out 1.87 eV above the valence-band top and 1.65 eV below the conduction-band bottom. It takes more than one electron at once (negative U), and there the charge −2 lies 0.15 eV higher and −3 lies 0.53 eV higher.", "Counting from the valence-band top, the study from r²SCAN's energies, in the same gap, has (+4/+3) at 0.86 eV; (+3/+1) at 1.25 eV; (+1/0) at 1.27 eV; (0/−1) at 1.40 eV; (−1/−4) at 1.63 eV. Not all of that study's levels are settled.", "At a charge of −4, its 8 nearest O (at first 2.35 Å away) move about 0.25 Å outwards. At a charge of −1, with one unpaired electron and 90% of the atoms' spin on two O, one O atom nearby moves 1.0 Å towards the site, and then has 1 O at 1.31 Å, while one other O atom moves 0.5 Å towards the site. At a charge of +1, with one unpaired electron and 79% of the atoms' spin on two O, one O atom nearby moves 1.9 Å, into the empty site, and then has 2 O at 1.31 to 1.36 Å, while one other O atom moves 1.1 Å towards the site. At a charge of +3, with one unpaired electron and 75% of the atoms' spin on two O, one O atom nearby moves 2.9 Å, and then has 1 O at 1.41 Å, while 2 other O atoms move 2.0 to 2.7 Å, and 5 atoms have between them formed 3 O–O bonds of 1.32 to 1.41 Å. At a charge of +4, one O atom nearby moves 2.7 Å, and then has 1 O at 1.31 Å, while 2 other O atoms move 1.7 to 2.6 Å, and 5 atoms have between them formed 3 O–O bonds of 1.31 to 1.38 Å.", "The defect's own relaxation in HSE06 gained 0.13 eV at +4, 0.25 eV at +3, 0.20 eV at +2, 0.14 eV at +1, 0.14 eV at 0, 0.09 eV at −1, 0.14 eV at −2, 0.56 eV at −3 and 0.04 eV at −4.", "The following capture's numbers are only for information, and aren't settled, since one of its two states isn't counted as stable. At a charge of +3 the defect can capture an electron from the conduction-band bottom, which frees 1.88 eV. Its luminescence isn't settled, since the run at a charge of +2 with the atoms held didn't finish. This capture is at the level (+3/+2), 1.63 eV above the valence-band top and 1.88 eV below the conduction-band bottom. That isn't among the levels above, since the state at a charge of +2 misses being stable by 0.20 eV where it comes nearest. In that state, with two unpaired electrons and 92% of the atoms' spin on four O, its 8 nearest O (at first 2.35 Å away) move by up to 0.3 Å outwards and 0.5 Å inwards, and 4 atoms have between them formed 2 O–O bonds of 1.31 Å.", "HSE06 often makes so wide a gap too narrow, by a few tenths of an eV or, in the widest, by over 2 eV, so levels may lie further from one edge or both than is given, and one just inside the true gap may be missed."]}, "run_times": {"this_property": ["Our DFT code, r²SCAN single point (3 atoms, 6×6×6 k-mesh): 2 s on 4 vCPUs (AMD EPYC).", "Our DFT code, HSE06 single point with band energies (3 atoms, 6×6×6 k-mesh, bands at 4 k-points): 15 s on 16 vCPUs (AMD EPYC).", "Our DFT code, r²SCAN single point with band energies (3 atoms, 432 k-points, bands at 4 k-points): 3 s on 4 vCPUs (AMD EPYC).", "Our DFT code, r²SCAN DFPT Γ-point phonons, permittivity and Born charges with their ground state (3 atoms, 7×7×7 k-mesh, 8×8×8 k-mesh for the field's response in a reduced basis, 12×12×12 k-mesh for the sum of the electric susceptibility): 41 s on 4 vCPUs (AMD EPYC).", "pydefect, finite-size charge corrections, 87 runs: 1 to 7 s each on 4 vCPUs, summing to 3.3 min.", "Its runs, timed or not, include those on the perfect crystal, and the semilocal search for the defect's structures."]}}